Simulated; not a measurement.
{"formula": "Mg2ScMoO6", "space_group": "P1", "property": "relaxed structure and formation energy", "method": {"name": "r²SCAN+U (U = 2.7 eV on Mo)", "program": "dft", "known_error": "On oxides and halides with a U in our tests, it missed measured formation enthalpies by 0.03 eV per atom and volumes by 1% on average. Its competing phases and elements may have used any of our builds. Put on one zero, their energies agreed within 0.13 meV per atom in nine of ten, but about one magnetic run in fifty ended in another state."}, "notes": ["A learned potential took the relaxation's first steps, and DFT finished it. No distortion of lower symmetry was looked for, except any that an order of spins or orbitals brings, so the crystal may be unstable against one.", "The hull is built from a list of measured and predicted phases of these elements, in the same method. Most of those were relaxed by a learned potential and then loosely by DFT, which in a few left the potential's cell as it was.", "The energies of the metals with a U, and of O₂, F₂ and Cl₂, each have a shift that is fitted to measured formation enthalpies.", "A label such as Mg1 counts that element's sites, in the structure's order.", "Our list of phases has no other structure of this formula, so none was compared.", "Its gap is called direct or indirect in the zone of the magnetic cell, which is twice as large as the crystal's primitive cell and folds its bands.", "The gap in r²SCAN+U may be too narrow, but a U on Mo or W can also open a gap in a crystal that is really a metal.", "r²SCAN+U can choose the wrong magnetic order, or give one to a crystal that really has none.", "A U can give moments to a compound with one d electron that really has none, as it does the metal SrVO₃, and VO₂, whose ions really pair."], "caution": "Some of these results are doubtful; see the notes after them.", "structure": {"cell": {"a": 5.16, "b": 5.182, "c": 5.53, "alpha": 62.11, "beta": 62.74, "gamma": 60.69}, "sites": [["Mg", "1a", 0, 0, 0], ["Mg", "1a", 0.4944, 0.5126, 0.5021], ["Sc", "1a", 0.7894, 0.7923, 0.6393], ["Mo", "1a", 0.2901, 0.306, 0.1204], ["O", "1a", 0.0919, 0.3983, 0.8323], ["O", "1a", 0.1786, 0.9259, 0.3203], ["O", "1a", 0.3876, 0.6948, 0.8248], ["O", "1a", 0.5521, 0.2087, 0.3146], ["O", "1a", 0.6764, 0.0984, 0.8289], ["O", "1a", 0.9053, 0.584, 0.3127]], "relaxed_in": "r²SCAN+U (U = 2.7 eV on Mo)", "before_relaxation": {"source": "a calculated one from the Alexandria database", "space_group": "P1", "cell": {"a": 5.219, "b": 5.248, "c": 5.607, "alpha": 62.14, "beta": 62.74, "gamma": 60.61}, "sites": [["Mg", "1a", 0, 0, 0], ["Mg", "1a", 0.4969, 0.5143, 0.4979], ["Sc", "1a", 0.7893, 0.7947, 0.6367], ["Mo", "1a", 0.2906, 0.3071, 0.1162], ["O", "1a", 0.088, 0.4007, 0.8335], ["O", "1a", 0.1797, 0.9247, 0.321], ["O", "1a", 0.39, 0.6953, 0.8235], ["O", "1a", 0.5509, 0.2088, 0.3183], ["O", "1a", 0.6771, 0.0976, 0.8281], ["O", "1a", 0.9061, 0.5862, 0.3139]]}}, "values": {"formation_energy_eV_per_atom": -2.878, "energy_above_hull_meV_per_atom": 50, "band_gap_eV": 1.49, "gap_is_direct": false, "least_direct_gap_eV": 1.56, "density_g_per_cm3": 4.36, "volume_Å3_per_atom": 10.88, "magnetic_order": "antiferromagnetic", "kind_of_order_is_decided_in_this_method": true, "net_moment_μB_per_formula_unit": 0.0, "dimensions_of_bonding": 3, "is_polar": true, "nearest_neighbours_Å": {"Mo–O": 1.84, "Mg–O": 2.0, "Sc–O": 2.01}, "neighbours": {"Mg1 and Mg2": "6 O at 2.00 to 2.27 Å [MgO₆ octahedron, uneven bonds, angles 74 to 106°]", "Sc": "6 O at 2.01 to 2.28 Å [ScO₆ octahedron, uneven bonds, angles 78 to 104°]", "Mo": "6 O at 1.84 to 2.08 Å [MoO₆ octahedron, uneven bonds, angles 80 to 101°]", "O1, O2, O3, O5 and O6": "2 Mg at 2.00 to 2.17 Å, 1 Sc at 2.01 to 2.23 Å and 1 Mo at 1.96 to 2.08 Å", "O4": "1 Mo at 1.84 Å, 2 Mg at 2.10 and 2.27 Å and 1 Sc at 2.28 Å"}, "shortest_distances_of_other_pairs_Å": {"Mg–Mo": 2.89, "Mg–Sc": 2.98, "Sc–Mo": 3.71, "Mg–Mg": 3.76}, "lowest_mixture_of_other_formulas": [{"formula": "MgO", "space_group": "Fm-3m", "share_of_atoms": 0.3, "formation_energy_eV_per_atom": -3.047, "structure_is_from": "the Materials Project"}, {"formula": "MgMoO4", "space_group": "C2/m", "share_of_atoms": 0.3, "formation_energy_eV_per_atom": -2.399, "structure_is_from": "the Materials Project"}, {"formula": "Sc2O3", "space_group": "Ia-3", "share_of_atoms": 0.25, "formation_energy_eV_per_atom": -3.946, "structure_is_from": "the Materials Project"}, {"formula": "MoO2", "space_group": "P4_2/mnm", "share_of_atoms": 0.15, "formation_energy_eV_per_atom": -2.052, "structure_is_from": "the Materials Project"}], "energy_above_that_mixture_meV_per_atom": 50}, "notes_on_the_results": {"notes": ["Through its 6 O, Mg1 shares a face with 1 Sc, edges with 3 Mo, and corners with 6 Mg (Mg–O–Mg 125 to 132°) and 3 Sc. Through its 6 O, Mg2 shares a face with 1 Mo, edges with 3 Sc, and corners with 6 Mg (Mg–O–Mg 125 to 132°) and 3 Mo. Through its 6 O, Sc shares a face with 1 Mg, edges with 3 Mg, and corners with 3 Mg and 6 Mo. Through its 6 O, Mo shares a face with 1 Mg, edges with 3 Mg, and corners with 3 Mg and 6 Sc.", "The formation energy is relative to hcp Mg, hcp Sc (ferromagnetic in r²SCAN, unlike the real metal; the moments lower that metal by about 40 meV per Sc atom), Mo's fitted energy and O₂'s fitted energy.", "Occupations of the d shells' natural orbitals, out of 1 for each spin, with U = 2.7 eV on Mo: Mo, majority 0.98, 0.41, 0.38, 0.32 × 2 and minority 0.38, 0.37, 0.28, 0.27, 0.22.", "The electrons with a U may settle in several states, and this is the lowest that a search found in this cell."]}, "run_times": {"relaxation_and_ground_state": ["The learned potential PET-MAD, first guess at the structure, which DFT may not use (10 atoms): 12 s on 4 vCPUs (Intel Xeon).", "r²SCAN+U single point, 11 runs: from 12 s (10 atoms, 100 k-points, light settings) to 27 s (10 atoms, 100 k-points, spin-polarised, light settings) on 4 vCPUs (AMD EPYC), summing to 3.6 min.", "r²SCAN+U single point, 8 runs (20 atoms, spin-polarised): from 9 s (40 k-points, light settings) to 38 s (196 k-points) on 16 vCPUs (AMD EPYC), summing to 2.1 min.", "r²SCAN+U search for the lowest filling of the orbitals, 2 runs (spin-polarised, light settings): 16 s (20 atoms, 12 k-points) and 39 s (10 atoms, 3×3×3 k-mesh) on 4 vCPUs (AMD EPYC).", "r²SCAN+U relaxation, 3 runs (10 atoms, spin-polarised): from 28 s (100 k-points, 9 steps) to 30 s (392 k-points, 2 steps) on 16 vCPUs (AMD EPYC), summing to 87 s.", "r²SCAN+U single point with band energies, 2 runs (20 atoms, 196 k-points, spin-polarised): 39 s (bands at 14 k-points) and 53 s (bands at 133 k-points) on 16 vCPUs (AMD EPYC).", "Together these used 1.7 vCPU-hours."]}}